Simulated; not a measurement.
{"formula": "Mg3MnSe4", "space_group": "P2/c", "property": "Bader charges", "method": {"name": "r²SCAN, with Bader's analysis of the density", "program": "our DFT code", "known_error": "In our tests on over 100 crystals, our DFT code's and VASP's mean charges of an element differed by 0.01 e in the median, and by about 0.3 e at most, in perchlorates, where our DFT code's match a calculation with all the electrons."}, "notes": ["Sites are numbered by element in the order of the structure's list, and are given only where an element's atoms differ by 0.05 e or more.", "A Bader charge is not an oxidation state: in a salt it's usually smaller, and in an alloy it also counts how the atoms share the space.", "Our own script averages the atoms' charges, and gives any maximum of the density on a bond between two like atoms of a non-metal or metalloid to those atoms.", "The remaining notes are on the crystal's structure and ground state.", "r²SCAN can choose the wrong magnetic order, or give one to a crystal that really has none."], "caution": "The crystal's structure or ground state is in some doubt; see the notes after the results.", "structure": {"cell": {"a": 6.693, "b": 7.734, "c": 6.694, "beta": 109.42}, "sites": [["Mg", "2e", 0, 0.1248, 0.25], ["Mg", "2e", 0, 0.6254, 0.25], ["Mg", "2f", 0.5, 0.3747, 0.25], ["Mn", "2f", 0.5, 0.8747, 0.25], ["Se", "4g", 0.2504, 0.3746, 0.5005], ["Se", "4g", 0.2512, 0.1243, 0.9999]], "relaxed_in": "r²SCAN", "starting_structure": "a calculated one from the Alexandria database"}, "values": {"mean_charges_e": {"Mg": 1.69, "Mn": 1.22, "Se": -1.57}, "charges_of_unlike_sites_e": {"Se1": -1.61, "Se2": -1.53}, "mean_basin_volumes_Å3": {"Mg": 6.1, "Mn": 12.5, "Se": 33.2}}, "ground_state": {"method": "r²SCAN", "program": "our DFT code", "energy_above_hull_meV_per_atom": 25, "magnetic_order": "antiferromagnetic"}, "notes_on_the_results": {"notes": ["The remaining notes are on the crystal's structure and ground state.", "Another structure of this formula, one built by analogy with a form of Cd₃MnSe₄, in space group Pmn2_1, lies 17 meV per atom below the crystal.", "Without a U, the gap in r²SCAN of a compound with moments on an open d shell can be several times too narrow."]}, "run_times": {"this_property": ["Our DFT code, r²SCAN single point with Bader charges (32 atoms, 63 k-points, spin-polarised): 58 s on 16 vCPUs (AMD EPYC)."]}}